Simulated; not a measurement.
{"formula": "C20H6F8N6O6", "space_group": "P-1", "property": "band gap", "method": {"name": "HSE06, without phonons or spin–orbit coupling, but for the values that name the coupling", "program": "dft", "known_error": "In our tests on crystals of molecules or rare-gas atoms, HSE06's gap was 2 to 4.6 eV narrower than our G₀W₀'s and 3.8 narrower than one measured band gap, though 0.3 above one edge of absorption."}, "notes": ["Coordinates of k are in the reciprocal axes of the conventional cell."], "structure": {"cell": {"a": 7.022, "b": 8.297, "c": 9.289, "alpha": 89.7, "beta": 103.02, "gamma": 112.37}, "sites": [["C", "2i", 0.0297, 0.1472, 0.2878], ["C", "2i", 0.0217, 0.1994, 0.852], ["C", "2i", 0.0795, 0.2672, 0.4068], ["C", "2i", 0.175, 0.0788, 0.2669], ["C", "2i", 0.2212, 0.4638, 0.9647], ["C", "2i", 0.2366, 0.3953, 0.7388], ["C", "2i", 0.2743, 0.3176, 0.5091], ["C", "2i", 0.3706, 0.1315, 0.3673], ["C", "2i", 0.4195, 0.2496, 0.4884], ["C", "2i", 0.4206, 0.7508, 0.076], ["H", "2i", 0.3344, 0.8145, 1.0008], ["H", "2i", 0.4683, 0.8121, 0.1882], ["H", "2i", 0.4434, 0.2457, 0.9634], ["O", "2i", 0.1278, 0.9621, 0.1465], ["O", "2i", 0.2802, 0.5726, 0.0838], ["O", "2i", 0.3312, 0.4423, 0.6253], ["N", "2i", 0.08, 0.3032, 0.9742], ["N", "2i", 0.0921, 0.2348, 0.7296], ["N", "2i", 0.3055, 0.5185, 0.8493], ["F", "2i", 0.06, 0.6677, 0.5745], ["F", "2i", 0.1619, 0.9092, 0.8043], ["F", "2i", 0.3914, 0.7006, 0.4162], ["F", "2i", 0.5115, 0.0668, 0.3496]], "relaxed_in": "r²SCAN+rVV10", "starting_structure": "a measured one from the Crystallography Open Database"}, "values": {"band_gap_eV": 5.23, "gap_type": "direct", "valence_top_at": "zone-boundary point k = (0.5, −0.5, 0)", "conduction_bottom_at": "zone-boundary point k = (0.5, −0.5, 0)", "least_direct_gap_eV": 5.23, "band_gap_with_spin_orbit_eV": 5.23}, "ground_state": {"method": "r²SCAN+rVV10", "program": "dft", "energy_above_hull_meV_per_atom": 334, "band_gap_eV": 4.28, "magnetic_order": "none"}, "notes_on_the_results": {"notes": ["Spin–orbit coupling doesn't change the gap in r²SCAN on this structure, and so is taken not to change HSE06's.", "The remaining notes are on the crystal's structure and ground state.", "Its volume ends 6% smaller than in the measured structure from which it began. The calculation leaves out thermal and zero-point expansion."]}, "run_times": {"this_property": ["HSE06 single point with band energies (46 atoms, 12 k-points, bands at 6 k-points): 34 s on 16 vCPUs (Intel Xeon).", "r²SCAN single point, 2 runs (46 atoms): 11 s (24 k-points) and 45 s (90 k-points) on 16 vCPUs (Intel Xeon).", "r²SCAN single point with band energies, 3 runs (46 atoms, 24 k-points): from 15 s (bands at 15 k-points) to 57 s (bands at 93 k-points) on 16 vCPUs (Intel Xeon), summing to 1.8 min.", "r²SCAN+SOC single point with band energies (46 atoms, 24 k-points, with a search for the band edges over many further k-points): 25 s on 16 vCPUs (Intel Xeon).", "Together these used 59 vCPU-minutes.", "Of these, the runs added for a study of the band edges with spin–orbit coupling (methods run: r²SCAN, r²SCAN+SOC) used 50 vCPU-minutes.", "A calculation may also rest on runs that weren't added for it."]}}